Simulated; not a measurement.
{"formula": "MnPd6Au", "space_group": "P4/mmm", "property": "magnetic ground state among collinear orders", "method": {"name": "r²SCAN", "program": "dft", "known_error": "On metals of V to Ni other than oxides and halides in our tests, it told rightly whether a magnet has a net moment or is an antiferromagnet in 82 of 96, made strong magnets' net moments 14% too large on average, and gave moments to 13 of 22 that have no magnetic order. Its competing phases and elements may have used any of our builds. Put on one zero, their energies agreed within 0.13 meV per atom in nine of ten, but about one magnetic run in fifty ended in another state."}, "notes": ["The moments are spins alone, and a site's is that within a sphere whose radius is about 0.4 of its atom's shortest bond.", "A label such as Pd1 counts that element's sites, in the structure's order.", "The values with spin–orbit coupling rest on a further run, with no atom moved and the spins started along c. All the others leave it out.", "Plain r²SCAN's moments in the antiferromagnetic metals that we tested were about right where the measured ones are large, but 1 to 2 μB too high where those are about 2 μB or less. Plain r²SCAN also gives moments, small or large, to many metals that have no magnetic order."], "caution": "Some of these results are doubtful; see the notes after them.", "structure": {"cell": {"a": 3.922, "c": 7.91}, "sites": [["Mn", "1a", 0, 0, 0], ["Pd", "1c", 0.5, 0.5, 0], ["Pd", "1d", 0.5, 0.5, 0.5], ["Pd", "4i", 0, 0.5, 0.2429], ["Au", "1b", 0, 0, 0.5]], "relaxed_in": "r²SCAN", "starting_structure": "a calculated one from the Alexandria database"}, "values": {"magnetic_order": "antiferromagnetic", "kind_of_order_is_decided_in_this_method": true, "net_moment_μB_per_formula_unit": 0.0, "site_moments_μB": {"Mn": [4.18, -4.18], "Pd1": [0.31, -0.31], "Pd3": [0.2, -0.2]}, "with_spin_orbit": {"sizes_of_spin_moments_μB": {"Mn": 4.17, "Pd": {"from": 0.0, "to": 0.31}}}, "without_it_on_the_same_k_points": {"sizes_of_spin_moments_μB": {"Mn": 4.18, "Pd": {"from": 0.0, "to": 0.32}}}, "list_of_orders": [{"order": "the ground state's order (spins opposed in none of the Mn–Mn pairs at 3.92 Å and all at 7.91 Å)", "energy_meV_per_magnetic_atom": -15.8}, {"order": "parallel spins", "energy_meV_per_magnetic_atom": 0}, {"order": "spins opposed in half of the Mn–Mn pairs at 3.92 Å and none at 7.91 Å", "energy_meV_per_magnetic_atom": 15.6}, {"order": "spins opposed in all of the Mn–Mn pairs at 3.92 Å and none at 7.91 Å", "energy_meV_per_magnetic_atom": 19.8}]}, "ground_state": {"method": "r²SCAN", "program": "dft", "energy_above_hull_meV_per_atom": 4}, "notes_on_the_results": {"notes": ["By their coarse meshes of k-points, the list's energies can be several meV off.", "Spins are parallel out to 7.84 Å, and opposed in all of the Mn–Mn pairs at 7.91 Å and in none at 8.77 Å. The spins form alternating (001) layers, 7.9 Å apart.", "This is the lowest state found from seven collinear starts. The list's distances and energies, per Mn, are from rougher runs with fewer k-points, on the structure relaxed from parallel spins. With the full k-points, and relaxed only where that promised a gain, this state lies 15.0 meV per Mn below parallel spins. Relaxing this order promised next to no gain, so its structure is the one to which the parallel start relaxed. The list leaves out further states, from +20 up."]}}